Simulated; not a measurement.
{"formula": "Pr3Ni4Ge4", "space_group": "Immm", "property": "optical response and colour of a metal", "method": {"name": "r²SCAN", "program": "our DFT code", "known_error": "In our tests on 21 metals, its reflectance near 633 nm missed the measured one by 4 percentage points in the median, but by 19 to 28 in copper, TiN and AuAl₂, and in an earlier test by 38 in VN."}, "notes": ["The spectrum is that of independent particles, without local fields or spin–orbit coupling. The free electrons' damping isn't calculated, but taken as 0.1 eV. The transitions between bands are smeared by 0.1 eV, and their lifetimes, which would smooth peaks and dips, are left out.", "A reflectance is a flat surface's at normal incidence, and the colour is that of its mirror reflection in daylight. They and ε are means over polarisations. The film is free-standing and has that mean ε, and the sunlight is AM1.5G. The sphere is far smaller than the wavelength, and a value for a range is a mean over photon energy. The dip is the lowest clear local minimum from 390 to 750 nm, and its place is only rough.", "The 4f electrons of Pr are held in the core, so every transition from or to them is missing.", "The lowest plasmon is taken as the first energy at which ε₁ rises through zero with an ε₂ under 2, or under 5 if that zero is sharp. The strongest peak of energy loss can lie far higher. Over 8 eV ε₁ often grazes zero, so the plasmon can be many eV wide, and another zero could have counted. Its energy hasn't been tested against measurement.", "The remaining notes are on the crystal's structure and ground state.", "Pr is calculated as trivalent, with its 4f electrons held in the core, so their moment and levels are left out. Its PAW file is pslibrary's, regenerated with an added f projector that was set by agreement with VASP."], "caution": "The crystal's structure or ground state is in some doubt; see the notes after the results.", "values": {"unscreened_plasma_energy_of_free_electrons_eV": 3.49, "least_unscreened_plasma_energy_over_polarisations_eV": 2.94, "polarisation_of_plasmon_and_onset": "along b", "lowest_plasmon_eV": 14.94, "interband_onset_eV": null, "reflectance_percent": {"450 nm": 35, "550 nm": 43, "633 nm": 50, "650 nm": 51}, "permittivity_at_633_nm": {"ε1": -2.0, "ε2": 13}, "dip_in_reflectance": {"wavelength_nm": 480, "reflectance_percent": 34}, "interband_ε2": {"0.5 eV": 64, "0.75 eV": 45, "1 eV": 27, "1.25 eV": 21, "1.5 eV": 15, "2 eV": 12, "3 eV": 9.6, "5 eV": 9.1}, "plasmonic_quality_−ε1/ε2_at_633_nm": 0.16, "colour_CIELAB": {"L*": 72, "a*": 5, "b*": 11, "C*": 12}, "sunlight_absorbed_by_an_opaque_piece_percent": 47, "daylight_through_a_10_nm_film_percent": 42, "width_of_hyperbolic_range_eV": 0.0, "absorption_of_a_small_sphere_in_water_um2_per_um3": {"400 to 700 nm": 20, "700 to 1350 nm": 7.5}, "mean_interband_ε2_from_800_to_2500_nm": 32}, "structure": {"cell": {"a": 4.162, "b": 4.184, "c": 23.764}, "sites": [["Pr", "2a", 0, 0, 0], ["Pr", "4j", 0.5, 0, 0.1506], ["Ni", "4i", 0, 0, 0.2484], ["Ni", "4j", 0.5, 0, 0.4006], ["Ge", "4i", 0, 0, 0.4461], ["Ge", "4j", 0.5, 0, 0.3004]], "relaxed_in": "r²SCAN", "starting_structure": "a calculated one from the Materials Project"}, "ground_state": {"method": "r²SCAN", "program": "our DFT code", "energy_above_hull_meV_per_atom": 0, "magnetic_order_without_4f_moments": "none"}, "notes_on_the_results": {"notes": ["The free electrons' plasma energy is 3.49 eV (3.7 along a, 3.7 along b and 2.9 along c). The plasmon is given for light polarised along b, where the crystal conducts best. That polarisation's ε₁ first rises through zero at 1.30 eV, but with an ε₂ of 15 that is too damped to count as a plasmon. The lowest zero that is sharp, or has little loss, is the plasmon at 14.94 eV.", "Up to 8 eV, the mean ε₂ of the transitions between bands has a local peak of 10 at 3.7 eV. For light polarised along b, the ε₂ of the transitions between bands is already over 1 at 0.3 eV, the lowest energy that is looked at, so no onset is given. A clear window, in which it stays under 1 just above the plasmon, is looked for only where the plasmon lies under 5 eV.", "At 633 nm, by axis, ε is −1.8 + 11i along a, 1.2 + 15i along b and −5.4 + 12i along c. Depending on the polarisation, it reflects 48% along a, 47% along b and 56% along c, a contrast of 9 points.", "Between 0.5 and 5 eV, a small sphere of it in water absorbs with its most prominent peak at 2.36 eV, where its cross-section for each volume is 26 μm² per μm³ and ε is −1.6 + 6.9i for the polarisation that absorbs most. By 5 eV that cross-section has risen further, to 46. The sphere's plasmon needs ε₁ near −3.5 and a small ε₂.", "From 1.31 eV to 2.43 eV, ε₁ is negative for one polarisation and positive for another, and that is the widest of several such stretches. But to count as hyperbolic it has to be larger in size than ε₂ in both, and no such range is 0.05 eV wide. Within that stretch it comes nearest at 1.60 eV, where ε is −1.5 + 14i along a, 3.7 + 15i along b and −9.9 + 17i along c.", "The remaining notes are on the crystal's structure and ground state.", "Learned potentials relaxed some other structures of this formula and put them higher, and DFT didn't calculate them, so one may still be lower."]}, "run_times": {"this_property": ["Our DFT code, r²SCAN single point with independent-particle optics (11 atoms, 288 k-points, 96 empty bands): 41 min on 4 vCPUs (AMD EPYC)."]}}